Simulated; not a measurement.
{"formula": "Mn(IO3)2", "space_group": "P2_1", "property": "magnetocrystalline anisotropy and orbital moments", "method": {"name": "r²SCAN with spin–orbit coupling, in the projected form, by second variation, without the spins' canting", "program": "dft", "known_error": "On insulators with first-row d³ or high-spin d⁵ ions in our tests, it missed the measured anisotropy by up to 0.35 meV per magnetic atom. On eight of those in the DFT code, second variation missed by up to 0.13 meV, which was half of that crystal's measured value, and gave the wrong sign for one with a tiny anisotropy. r²SCAN has no unique form for spins that can tilt. On 60 random magnets with small cells, in the DFT code but with older PAW data and coarser k-meshes, the spin–orbit part in its multicollinear form, which we trust less, differed from the projected form's by a median of 21%, and had the other sign for 6."}, "notes": ["The anisotropy is for 0 K, and includes the dipolar energy. We haven't tested the orbital moments against measurements.", "The remaining notes are on the crystal's structure and ground state.", "r²SCAN can choose the wrong magnetic order, or give one to a crystal that really has none."], "caution": "Some of these results are doubtful; see the notes after them.", "structure": {"cell": {"a": 5.62, "b": 5.108, "c": 9.676, "beta": 90.3}, "sites": [["Mn", "2a", 0.233, 0, 0.2445], ["I", "2a", 0.2622, 0.5695, 0.5671], ["I", "2a", 0.268, 0.0857, 0.8992], ["O", "2a", 0.0102, 0.2337, 0.3787], ["O", "2a", 0.0937, 0.2836, 0.7787], ["O", "2a", 0.1542, 0.2139, 0.0616], ["O", "2a", 0.3356, 0.7772, 0.4204], ["O", "2a", 0.4535, 0.7681, 0.1072], ["O", "2a", 0.4635, 0.7237, 0.6914]], "relaxed_in": "r²SCAN", "starting_structure": "a calculated one from the Materials Project"}, "values": {"anisotropy_constant_MJ_per_m3": 0.23, "anisotropy_energy_meV_per_magnetic_atom": 0.2, "easy_axis": "[1 0 0.34]", "hard_axis": "b", "direction_is_clear_of_the_known_error": false, "orbital_moments_μB": {"spins along [1 0 0.34]": {"Mn": 0.003}, "spins along [1 0 −1]": {"Mn": 0.003}}}, "ground_state": {"method": "r²SCAN", "program": "dft", "energy_above_hull_meV_per_atom": 75, "magnetic_order": "antiferromagnetic"}, "notes_on_the_results": {"notes": ["In the calculated order, spins are parallel out to 5.62 Å, and opposed in all of the Mn–Mn pairs at 5.97 Å and in all at 6.17 Å. The real crystal's pattern can be another.", "Spin–orbit coupling is added to the collinear state by second variation. In r²SCAN the spin moments within atomic spheres are Mn ±4.15 μB. Without spin–orbit coupling, and on a rough k-mesh, the gap is about 2.1 eV.", "The easiest direction comes out as [1 0 0.34]. Spins along [1 0 −1] cost 0.196 meV per magnetic atom more, and along b, the hardest, 0.219. The barrier between the first two is K = 0.226 MJ/m³. In our tests on insulators semilocal functionals have missed by as much as this K, so which direction is easiest is in some doubt.", "In meV per magnetic atom, the energy along [1 0 −1] less that along [1 0 0.34] is made of +0.174 from spin–orbit coupling in second variation and +0.022 from the dipolar fields between the atoms (without a sample's shape). Half the change in each element's spin–orbit energy is Mn −0.007, I +0.186, O +0.003. That splits what two elements cause together equally between them, and would add up to the first part if second order were exact.", "Orbital moments are means over a site's atoms, projected on orthogonalised (Löwdin) atomic orbitals, in second variation, and positive where parallel to the atom's spin.", "The dipolar part is summed over the spin density of the run without spin–orbit coupling. It leaves out each atom's field on itself, taking an atom to be all the points that lie nearest to it. With touching spheres as the atoms, it would be +0.021 meV per magnetic atom, in place of +0.022.", "In its projected form, r²SCAN sees the spin density only along the direction that is being tested, so a tilt of the spins away from that direction has no exchange field. Symmetry lets the spins cant when they lie along some of these directions. The projected form leaves out the energy of that canting, which can exceed the whole anisotropy, and reverse its sign. Second variation in the multicollinear form, which includes canting but can also give an ion a false anisotropy, above all one of spin ½, would make the whole energy along [1 0 −1] less that along [1 0 0.34] +0.186 meV per magnetic atom, in place of +0.196.", "The finest k-mesh has 256 points, with a smearing of 0.05 eV. The directions are compared by their free energies at that smearing. The PAW data and the cutoff, of 594 eV, are the defaults of the DFT code.", "The remaining notes are on the crystal's structure and ground state.", "Learned potentials relaxed some other structures of this formula and put them higher, and DFT didn't calculate them, so one may still be lower.", "Without a U, the gap in r²SCAN of a compound with moments on an open d shell can be several times too narrow."]}, "run_times": {"this_property": ["r²SCAN single point (18 atoms, 32 k-points, spin-polarised): 36 s on 4 vCPUs (Intel Xeon).", "NumPy and SciPy, dipolar sum over the spin density: 16 s on 4 vCPUs (Intel Xeon).", "r²SCAN single point with force-theorem magnetic anisotropy, continued from the converged state, 3 runs (18 atoms, 32 k-points, spin-polarised): from 2.1 min to 8.6 min (256-point k-mesh for the non-self-consistent bands) on 4 vCPUs (Intel Xeon), summing to 18 min.", "Together these used 74 vCPU-minutes."]}}